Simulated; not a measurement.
{"formula": "CaAg2Au10", "space_group": "Fmmm", "property": "Bader charges", "method": {"name": "r²SCAN, with Bader's analysis of the density", "program": "our DFT code", "known_error": "In our tests on over 100 crystals, our DFT code's and VASP's mean charges of an element differed by 0.01 e in the median, and by about 0.3 e at most, in perchlorates, where our DFT code's match a calculation with all the electrons."}, "notes": ["Sites are numbered by element in the order of the structure's list, and are given only where an element's atoms differ by 0.05 e or more.", "A Bader charge is not an oxidation state: in a salt it's usually smaller, and in an alloy it also counts how the atoms share the space.", "Our own script averages the atoms' charges, and gives any maximum of the density on a bond between two like atoms of a non-metal or metalloid to those atoms.", "Electrons between the atoms, as in an electride, count as an atom's unless the density has a maximum there.", "The values leave out spin–orbit coupling."], "values": {"mean_charges_e": {"Ca": 1.54, "Ag": 0.17, "Au": -0.19}, "charges_of_unlike_sites_e": {"Au1": -0.1, "Au2": -0.22, "Au3": -0.19}, "mean_basin_volumes_Å3": {"Ca": 14.4, "Ag": 15.8, "Au": 20.2}}, "structure": {"cell": {"a": 5.633, "b": 13.196, "c": 13.354}, "sites": [["Ca", "4a", 0, 0, 0], ["Ag", "8e", 0.25, 0.25, 0], ["Au", "8d", 0.25, 0, 0.25], ["Au", "16m", 0, 0.1082, 0.393], ["Au", "16m", 0, 0.1743, 0.1714]], "relaxed_in": "r²SCAN", "starting_structure": "a calculated one from the Alexandria database"}, "ground_state": {"method": "r²SCAN", "program": "our DFT code", "energy_above_hull_meV_per_atom": 62, "magnetic_order": "none"}, "run_times": {"this_property": ["Our DFT code, r²SCAN single point with Bader charges (13 atoms, 360 k-points): 27 s on 16 vCPUs (Intel Xeon)."]}}